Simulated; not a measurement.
{"material": "amorphous La₆₃Al₁₉Hf₉Y₉ oxynitride with 32% N", "family": "amorphous high-κ oxides", "design": {"base": "La", "second": "Al", "second_percent": 19, "third": "Y", "third_percent": 9, "fourth": "Hf", "fourth_percent": 9, "nitrogen": 32}, "nominal_atomic_percent": {"Al": 8.15, "Hf": 3.86, "La": 27.02, "N": 18.28, "O": 38.84, "Y": 3.86}, "method": "One cell of this glass, which learned potentials quenched from the melt and DFT then relaxed. One cell's values scatter about the glass's. Springs kept the hot anions from pairing. So fast a quench leaves more disorder than a real glass has, and the composition may really crystallise or unmix. VASP then calculated the cells in r²SCAN+rVV10 at one k-point, without spin. A learned potential proposes how the ions follow a strain or a field, and directions in which it slides are pinned. That can leave one cell's modulus a fifth too high. The moduli are Voigt's averages, an upper bound. Neighbours are counted within 1.32 times the cation's usual distance to its three nearest anions, and their means are over the cations. The mean bond length averages each kind of bond's median. The formation energy is from the elements' crystals and molecules, with no correction. The electrons' responses are plain r²SCAN's. The spectrum is of independent electrons on a finer mesh, with the empty bands raised by HSE06's shift. Tauc's line is fitted where α is 30,000 to 200,000 per cm, and no gap is given where it ends well below the cells' lowest transitions. The index is at 633 nm, from ε∞ in a finite field, with that spectrum's dispersion.", "check_against_measurements": {"summary": "Against measurements on dense films and bulk glasses of oxides and oxynitrides, this method's mean error, and its root-mean-square error in a change, were: density 1% low and 5% (45 cases); Young's modulus 18% low and 21% (29 cases); index 1% high and 3% (34 cases); dielectric constant κ 3% low and 37% (76 cases); Tauc gap 13% low and 23% (31 cases, and 1 with no value). Over amorphous materials of all sorts, they were 1% high and 2% for 50 bond lengths, and 1% high and 13% for 53 coordination numbers. No formation energy or thermal conductivity was compared.", "properties": {"density": {"bar": "met", "least_change_taken_as_resolved": "12%"}, "Young's modulus": {"bar": "missed, with an error in a change of 21% (23% among films), against a bar of 11% and 64% for predicting no change", "least_change_taken_as_resolved": "26%"}, "refractive index": {"bar": "missed, with an error in a change of 4.1% among films, against a bar of 3.5% and 19% for predicting no change", "least_change_taken_as_resolved": "7%"}, "dielectric constant κ": {"bar": "missed, with an error in a change of 37% (45% among films), against a bar of 15% and 90% for predicting no change", "least_change_taken_as_resolved": "57%"}, "Tauc gap": {"bar": "missed, with an error in a change of 23%, against a bar of 9% and 39% for predicting no change", "least_change_taken_as_resolved": "26%"}, "mean bond length": {"bar": "missed, with an error in a change of 2.7% among films, against a bar of 2% and 22% for predicting no change", "least_change_taken_as_resolved": "4%"}, "mean coordination number": {"bar": "missed, with an error in a change of 13% (15% among films), against a bar of 10% and 69% for predicting no change", "least_change_taken_as_resolved": "17%"}}}, "known_limit": "In the comparison with measurements, five of nine films with much La or Zr had a calculated κ of 1.6 to 1.8 times the measured one, though two of LaLuO₃ had a third too little. So a rise in κ that comes from adding either may not be real.", "atoms_in_the_cell": {"Al": 8, "Hf": 4, "La": 26, "N": 18, "O": 38, "Y": 4}, "density_g_per_cm3": 6.005, "youngs_modulus_gpa": 81.988, "mean_coordination": 5.524, "mean_bond_length_angstrom": 2.339, "formation_energy_ev_per_atom": -2.91, "static_dielectric_constant": 21.864, "refractive_index": 2.218, "tauc_gap_ev": 3.364, "bulk_modulus_gpa": 87.503, "shear_modulus_gpa": 30.505, "electronic_dielectric_constant": 4.667, "hse06_gap_between_levels_at_gamma_ev": 3.288, "failures": [], "structure_from_the_learned_potential": {"cubic_cell_side_angstrom": 11.672, "positions_angstrom": {"Al": [[8.412, 3.205, 7.933], [10.127, 4.983, 8.458], [0.915, 2.313, 4.516], [5.071, 2.791, 1.335], [4.244, 10.615, 6.079], [2.134, 3.318, 2.029], [7.6, 6.705, 7.488], [7.661, 3.848, 2.449]], "Hf": [[7.232, 9.759, 8.369], [1.9, 8.993, 8.338], [5.859, 4.666, 7.347], [6.166, 5.354, 4.267]], "La": [[10.562, 10.591, 7.046], [9.575, 4.607, 5.242], [4.381, 10.815, 9.852], [0.872, 5.883, 3.153], [2.225, 1.009, 7.308], [3.625, 7.402, 5.391], [4.426, 9.178, 2.43], [1.607, 8.388, 0.474], [7.519, 1.033, 10.342], [6.923, 0.362, 2.088], [2.388, 0.781, 0.682], [7.058, 8.708, 5.006], [10.328, 10.749, 0.496], [1.404, 10.951, 3.829], [0.689, 5.184, 11.023], [7.518, 4.885, 10.57], [4.262, 5.846, 1.478], [11.556, 1.972, 9.658], [10.47, 2.457, 1.689], [6.402, 1.391, 6.635], [9.318, 6.568, 1.721], [1.943, 4.849, 7.217], [4.358, 6.977, 9.692], [9.701, 1.095, 4.633], [4.157, 3.218, 10.086], [7.092, 8.929, 0.025]], "N": [[2.658, 7.271, 7.716], [11.534, 8.798, 8.011], [3.345, 3.091, 0.667], [10.942, 11.172, 2.795], [8.079, 5.284, 3.581], [1.879, 1.734, 2.984], [3.082, 10.494, 7.505], [8.407, 8.345, 7.405], [8.567, 10.145, 9.873], [5.244, 7.055, 3.544], [8.684, 2.103, 6.47], [6.597, 3.013, 8.483], [6.316, 6.452, 6.122], [8.518, 5.069, 7.5], [11.027, 3.141, 4.05], [5.8, 4.067, 2.447], [9.653, 3.321, 9.334], [5.509, 3.662, 5.581]], "O": [[8.728, 4.216, 1.035], [8.281, 2.241, 3.013], [6.49, 6.226, 8.835], [6.085, 2.393, 11.596], [2.541, 6.36, 11.273], [11.381, 9.061, 11.057], [6.067, 11.133, 0.001], [8.892, 10.445, 5.098], [6.291, 11.664, 8.6], [0.251, 0.295, 8.261], [4.947, 8.002, 0.449], [11.575, 6.68, 1.133], [0.468, 0.786, 5.446], [2.155, 2.932, 5.687], [4.186, 0.705, 5.659], [2.48, 7.477, 2.554], [1.57, 6.357, 5.308], [10.497, 7.003, 4.193], [0.618, 3.979, 1.37], [5.866, 8.932, 9.488], [2.471, 10.382, 1.629], [2.768, 9.117, 10.14], [8.346, 7.006, 11.244], [5.928, 10.094, 6.423], [8.806, 0.84, 0.566], [9.012, 8.932, 1.746], [3.633, 9.655, 4.714], [6.479, 10.006, 3.062], [11.25, 5.31, 7.094], [3.062, 1.059, 9.87], [5.246, 5.151, 11.032], [4.895, 1.385, 2.445], [0.132, 1.091, 0.103], [0.051, 9.45, 5.208], [4.085, 4.756, 8.245], [2.84, 4.457, 3.17], [10.637, 6.078, 9.713], [1.482, 3.636, 9.242]], "Y": [[10.008, 8.2, 9.612], [3.989, 2.607, 4.238], [10.096, 9.35, 3.676], [11.545, 7.424, 6.188]]}}, "structure_relaxed_by_dft": {"cubic_cell_side_angstrom": 11.677, "positions_angstrom": {"Al": [[8.401, 3.163, 7.962], [9.987, 5.072, 8.483], [0.923, 2.335, 4.562], [5.118, 2.761, 1.363], [4.253, 10.622, 6.089], [2.154, 3.3, 2.019], [7.571, 6.688, 7.485], [7.703, 3.809, 2.5]], "Hf": [[7.255, 9.763, 8.384], [1.916, 9.052, 8.345], [5.88, 4.637, 7.358], [6.182, 5.345, 4.267]], "La": [[10.676, 10.741, 6.895], [9.685, 4.795, 5.242], [4.429, 10.779, 9.922], [0.901, 5.883, 3.102], [2.288, 1.046, 7.388], [3.636, 7.363, 5.359], [4.427, 9.19, 2.447], [1.68, 8.36, 0.43], [7.522, 1.041, 10.325], [6.999, 0.319, 2.085], [2.364, 0.783, 0.598], [7.05, 8.71, 5.007], [10.371, 10.736, 0.393], [1.405, 11.02, 3.78], [0.516, 5.222, 11.017], [7.465, 4.766, 10.715], [4.287, 5.84, 1.475], [11.438, 2.019, 9.616], [10.533, 2.364, 1.733], [6.4, 1.333, 6.669], [9.299, 6.522, 1.784], [1.91, 4.884, 7.241], [4.373, 6.967, 9.685], [9.672, 1.179, 4.705], [4.117, 3.253, 10.1], [7.07, 8.901, 0.101]], "N": [[2.592, 7.324, 7.652], [11.567, 8.922, 7.886], [3.393, 3.01, 0.698], [10.919, 11.268, 2.748], [8.107, 5.255, 3.627], [1.854, 1.753, 3.012], [3.114, 10.518, 7.529], [8.407, 8.315, 7.426], [8.596, 10.149, 9.893], [5.273, 7.056, 3.524], [8.743, 1.789, 6.758], [6.57, 2.987, 8.503], [6.265, 6.464, 6.131], [8.452, 4.994, 7.389], [11.03, 3.178, 4.117], [5.847, 4.076, 2.439], [9.59, 3.424, 9.383], [5.546, 3.639, 5.577]], "O": [[8.829, 4.128, 1.124], [8.248, 2.196, 3.096], [6.536, 6.165, 8.862], [6.149, 2.445, 11.618], [2.453, 6.279, 11.19], [11.524, 9.117, 10.91], [6.061, 11.156, 0.016], [8.88, 10.467, 5.017], [6.282, 11.624, 8.634], [0.313, 0.335, 8.275], [4.8, 8.054, 0.434], [11.585, 6.707, 1.1], [0.476, 0.792, 5.464], [2.161, 2.948, 5.729], [4.183, 0.698, 5.65], [2.502, 7.476, 2.554], [1.563, 6.283, 5.278], [10.501, 7.001, 4.191], [0.649, 3.963, 1.329], [5.917, 8.9, 9.504], [2.461, 10.398, 1.589], [2.835, 9.076, 10.121], [7.872, 6.781, 0.039], [5.967, 10.165, 6.41], [8.844, 0.838, 0.537], [9.124, 8.949, 1.606], [3.676, 9.633, 4.736], [6.586, 9.892, 2.919], [11.215, 5.478, 7.228], [3.139, 1.055, 9.861], [5.17, 5.149, 11.036], [4.999, 1.374, 2.505], [0.13, 1.114, 0.049], [0.073, 9.477, 5.071], [4.072, 4.779, 8.221], [2.86, 4.463, 3.136], [10.3, 6.186, 9.8], [1.422, 3.606, 9.234]], "Y": [[10.093, 8.351, 9.438], [4.014, 2.583, 4.255], [10.086, 9.425, 3.587], [11.639, 7.509, 6.14]]}}, "run_times": ["melt and quench on the learned potential PET-MAD-S 1.6, 6 runs (98 to 100 atoms): 4,532 to 5,282 s each on 4 vCPUs (Intel Xeon).", "r²SCAN+rVV10 relaxation in VASP, 6 runs (98 to 100 atoms): 816 to 1,922 s each on 16 vCPUs (AMD EPYC).", "r²SCAN response to a field in VASP, 4 runs (98 to 100 atoms): 2,264 to 3,148 s each on 16 vCPUs (AMD EPYC, Intel Xeon).", "r²SCAN+rVV10 force constants in VASP, 4 runs (98 to 100 atoms): 955 to 1,186 s each on 16 vCPUs (AMD EPYC, Intel Xeon).", "r²SCAN+rVV10 elastic constants in VASP, 6 runs (98 to 100 atoms): 1,388 to 4,573 s each on 16 vCPUs (AMD EPYC, Intel Xeon).", "HSE06 levels in VASP, 4 runs (98 to 100 atoms): 335 to 516 s each on 16 vCPUs (AMD EPYC, Intel Xeon).", "r²SCAN optical spectrum in VASP, 4 runs (98 to 100 atoms): 1,047 to 1,816 s each on 16 vCPUs (AMD EPYC, Intel Xeon)."]}